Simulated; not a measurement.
{"formula": "Ti5MnFe6", "space_group": "Immm", "property": "orbital make-up of the electronic states", "method": {"name": "r²SCAN, with Löwdin's projections of the states", "program": "our DFT code", "known_error": "In our tests on 61 crystals, our DFT code and VASP agreed within 0.05 eV on a centre and 1 point on a share nine times in ten, but another choice of orbitals often changes a share by 10 to 60% of itself, and typically moves a centre by 0.1 eV, or by 0.3 for an early metal's d and 0.7 for a metal's p."}, "notes": ["Our DFT code projects the states on free atoms' orbitals, made orthogonal by Löwdin's method, and our own script averages over energy, so counts and shares are approximate.", "A shell's centre is the mean energy of the middle 80% of its filled states, over all its element's atoms, and its marks are the means around their 10% and 90% points. Its count includes its share of the bonds, so a formally empty shell has one too.", "Energies are from the Fermi level, and states are counted down to −12 eV, or −17 for Ti 3d. A shell may have gaps between its marks, so its centre is a mean and needn't be a level. Weight in a distant band can pull a mark far out, and the centre too.", "Densities of states are of both spins, and are converged to about 5%, except beside narrow peaks and in dips. Those at the Fermi level are averaged over about 0.1 eV, so beside a steep edge they take in its tail.", "The rest of the states lies in shells that aren't named, such as most elements' outer s, or in no orbital, as between the atoms. Most metals' empty p shells aren't projected on, so their neighbours' counts and shares take in part of that weight.", "The remaining notes are on the crystal's structure and ground state.", "r²SCAN puts the magnetic metals Cr, Fe and Co too low in energy beside many of their compounds, so one that has been made can seem unstable, most of all where that element is among its competing phases.", "r²SCAN can give a metal moments that are too large, or that the real one lacks, and can choose the wrong order."], "structure": {"cell": {"a": 4.222, "b": 6.029, "c": 12.659}, "sites": [["Ti", "2a", 0, 0, 0], ["Ti", "4i", 0, 0, 0.3416], ["Ti", "4j", 0.5, 0, 0.1695], ["Mn", "2d", 0.5, 0, 0.5], ["Fe", "4h", 0, 0.2563, 0.5], ["Fe", "8l", 0, 0.2482, 0.167]], "relaxed_in": "r²SCAN", "starting_structure": "a calculated one from the Alexandria database"}, "values": {"filled_shells": {"Ti 3d": {"electrons_per_atom": 3.0, "centre_eV": -1.93, "lower_mark_eV": -3.7, "upper_mark_eV": -0.5}, "Mn 3d": {"electrons_per_atom": 5.7, "centre_eV": -2.17, "lower_mark_eV": -3.8, "upper_mark_eV": -0.7}, "Fe 3d": {"electrons_per_atom": 6.9, "centre_eV": -2.13, "lower_mark_eV": -3.6, "upper_mark_eV": -0.6}}, "states_at_the_fermi_level_per_eV_per_atom": 0.86, "mean_states_per_eV_per_atom_in_ranges_from_the_fermi_level": {"−1.5 to 0 eV": 1.31, "−0.3 to 0 eV": 0.88, "0 to 0.3 eV": 0.72, "0 to 1.5 eV": 0.67}, "shares_at_the_fermi_level_percent": {"Fe 3d": 55, "Ti 3d": 21, "Mn 3d": 9, "the rest": 16}, "states_at_the_fermi_level_per_eV_per_atom_of_its_element": {"Ti 3d": 0.42, "Mn 3d": 0.89, "Fe 3d": 0.94}}, "ground_state": {"method": "r²SCAN", "program": "our DFT code", "energy_above_hull_meV_per_atom": 65, "magnetic_order": "ferrimagnetic"}, "notes_on_the_results": {"notes": ["Within 1.5 eV of the Fermi level the density of states, per eV and atom and averaged over about 0.1 eV, is highest (1.86) at −1.30 eV. Within 1.5 eV of the Fermi level it is lowest (0.43) at +0.80 eV."]}, "run_times": {"this_property": ["Our DFT code, r²SCAN single point with density of states (12 atoms, 9×9×9 k-mesh, 16×16×16 k-mesh for the density of states, spin-polarised): 2.7 min on 16 vCPUs (AMD EPYC)."]}}